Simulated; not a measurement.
{"formula": "BiSe2", "space_group": "C2/m", "property": "infrared spectrum", "method": {"name": "r²SCAN+rVV10, from the harmonic vibrations at Γ and the Born charges, with the response to a field in r²SCAN", "program": "dft", "known_error": "In our tests of r²SCAN on 200 measured infrared and Raman lines of 41 crystals, half of the frequencies were within 1.6% and nine in ten within 7%, soft ones worst, but no intensity was compared with a measurement."}, "notes": ["By symmetry, the optical modes are 12Ag + 6Bg, seen in Raman spectra alone; and 5Au + 10Bu, seen in infrared spectra alone.", "The lines are at their harmonic, transverse frequencies. Stability away from Γ wasn't calculated. Only some are described one by one, mostly the strongest. Intensities are areas, averaged over directions and for a mole of the formula as it's written. A relative one has the largest as 100, and is null where symmetry forbids the line. Brackets give the direction of the field that is absorbed. Only the main shares of the kinetic energy are given. A line with no motion named may still stretch bonds.", "The remaining notes are on the crystal's structure and ground state.", "The ground state's two gaps alone don't show whether spin–orbit coupling has inverted the bands.", "Without spin–orbit coupling, the gap in r²SCAN+rVV10 of a compound of Pb, Bi or Po can be far wider than the real one, as it is in PbTe and Bi₂Te₃.", "With spin–orbit coupling a gap in r²SCAN+rVV10 is usually too narrow, unless the bands are inverted, so it needn't be nearer the real one than the gap without."], "caution": "Some of these results are doubtful; see the notes after them.", "values": {"infrared_active_lines": 15, "strongest_line_cm-1": 57, "its_intensity_km_per_mol": 405, "total_intensity_km_per_mol": 994, "highest_polar_longitudinal_frequency_cm-1": 193, "lines": [{"frequency_cm-1": 22, "symmetry": "Au (∥ b)", "relative_intensity": 0, "raman_active": false, "kinetic_energy": "Bi 70%, Se 30%"}, {"frequency_cm-1": 51, "symmetry": "Bu (⊥ b)", "relative_intensity": 5, "raman_active": false, "kinetic_energy": "Bi 69%, Se 31%"}, {"frequency_cm-1": 57, "symmetry": "Au (∥ b)", "relative_intensity": 100, "raman_active": false, "kinetic_energy": "Se 59%, Bi 41%", "motion": "stretches Bi–Se"}, {"frequency_cm-1": 77, "symmetry": "Au (∥ b)", "relative_intensity": 27, "raman_active": false, "kinetic_energy": "Se 70%, Bi 30%", "motion": "stretches Bi–Se"}, {"frequency_cm-1": 115, "symmetry": "Bu (⊥ b)", "relative_intensity": 42, "raman_active": false, "kinetic_energy": "Se 75%, Bi 25%", "motion": "shifts Se₂ groups"}, {"frequency_cm-1": 132, "symmetry": "Bu (⊥ b)", "relative_intensity": 25, "raman_active": false, "kinetic_energy": "Se 66%, Bi 34%", "motion": "stretches Bi–Se"}, {"frequency_cm-1": 138, "symmetry": "Bu (⊥ b)", "relative_intensity": 9, "raman_active": false, "kinetic_energy": "Se 97%"}, {"frequency_cm-1": 145, "symmetry": "Bu (⊥ b)", "relative_intensity": 14, "raman_active": false, "kinetic_energy": "Se 86%", "motion": "stretches Bi–Se"}, {"frequency_cm-1": 177, "symmetry": "Bu (⊥ b)", "relative_intensity": 14, "raman_active": false, "kinetic_energy": "Se 79%, Bi 21%", "motion": "stretches Bi–Se"}, {"frequency_cm-1": 265, "symmetry": "Ag", "relative_intensity": null, "raman_active": true, "kinetic_energy": "Se 100%", "motion": "stretches Se–Se"}], "all_absorbing_lines_cm-1": [22, 31, 51, 57, 75, 77, 83, 115, 116, 120, 132, 138, 145, 177, 192], "their_relative_intensities": [0, 1, 5, 100, 2, 27, 2, 42, 2, 1, 25, 9, 14, 14, 1]}, "structure": {"cell": {"a": 16.75, "b": 4.163, "c": 12.068, "beta": 127.48}, "sites": [["Bi", "4i", 0.1102, 0, 0.3941], ["Bi", "4i", 0.1988, 0, 0.0945], ["Se", "4i", 0.1551, 0, 0.8367], ["Se", "4i", 0.2895, 0, 0.6558], ["Se", "4i", 0.4152, 0, 0.4567], ["Se", "4i", 0.4635, 0, 0.0591]], "relaxed_in": "r²SCAN+rVV10", "starting_structure": "a calculated one from the Materials Project"}, "ground_state": {"method": "r²SCAN+rVV10", "program": "dft", "energy_above_hull_meV_per_atom": 15, "magnetic_order": "none"}, "notes_on_the_results": {"notes": ["The Born charges, as means over directions and each element's atoms, are 5.13 for Bi and −2.57 for Se.", "Spin–orbit coupling may invert the bands, and these values, which leave it out, could then be far off."]}, "run_times": {"this_property": ["r²SCAN+rVV10 finite-difference Γ-point phonons with their ground state (12 atoms, 81 k-points): 11 min on 16 vCPUs (Intel Xeon).", "r²SCAN DFPT permittivity and Born charges with their ground state (12 atoms, 81 k-points, 576-point k-mesh for the field's response in a reduced basis): 15 min on 16 vCPUs (Intel Xeon).", "Together these used 6.8 vCPU-hours."]}}